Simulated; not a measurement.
{"formula": "TmVO4", "space_group": "I4_1/a", "property": "refractive index and optical absorption", "method": {"name": "r²SCAN by independent particles, moved to HSE06's gap, without excitons, local fields, phonons or spin–orbit coupling", "program": "our DFT code", "known_error": "We have no test with 4f electrons held in the core, and in our tests on 54 other crystals with direct gaps over 1.2 eV, it missed the refractive index measured below the gap by 3% on average."}, "notes": ["The 4f electrons of Tm are held in the core, so every transition from or to them is missing, and the real crystal can absorb light below these onsets.", "The onsets share the error of HSE06's gap. In our tests on 35 oxides of early transition metals to which it gave over 4 eV, HSE06's gap was always wider than the measured one, mostly an edge of absorption, by 1.0 eV on average.", "The remaining notes are on the crystal's structure and ground state.", "Tm is calculated as trivalent, with its 4f electrons held in the core, so their moment and levels are left out. Its PAW file is pslibrary's, regenerated with an added f projector that was set by agreement with VASP.", "Tm's empty 4f level may really lie below the conduction band, and narrow the gap.", "The gap in r²SCAN is usually too narrow, unless a real 4f level lies inside it."], "caution": "The crystal's structure or ground state is in some doubt; see the notes after the results.", "values": {"refractive_index_at_long_wavelengths": 2.18, "electronic_permittivity": 4.77, "refractive_index_at_589_nm": 2.25, "refractive_index_at_589_nm_by_polarisation": {"across c": 2.3, "along c": 2.15}, "birefringence_at_long_wavelengths": 0.13, "birefringence_at_589_nm": 0.145, "abbe_number": 24, "onset_of_direct_absorption_at_1_per_μm_eV": 4.4, "onset_above_band_gap_eV": 0.18, "onset_of_direct_absorption_at_10_per_μm_eV": 4.72, "direct_absorption_at_589_nm_per_μm": 0, "efficiency_of_an_ideal_solar_cell_0.5_μm_thick_by_direct_absorption_percent": 0.0}, "structure": {"origin_choice": 2, "cell": {"a": 4.972, "c": 10.996}, "sites": [["Tm", "4a", 0, 0.25, 0.125], ["V", "4b", 0, 0.25, 0.625], ["O", "16f", 0.1494, 0.006, 0.2938]], "relaxed_in": "r²SCAN", "starting_structure": "a calculated one from the Open Quantum Materials Database"}, "ground_state": {"method": "r²SCAN", "program": "our DFT code", "energy_above_hull_meV_per_atom": 22, "magnetic_order_without_4f_moments": "none"}, "notes_on_the_results": {"notes": ["Every transition is moved up by 1.22 eV, which makes the least direct gap 4.23 eV, as in HSE06. That is also its band gap.", "The transition across r²SCAN's least direct gap, at Γ, is forbidden or nearly so: its Kane energy 2|p|²/m is under 0.01 eV. The first transition at that point whose mean Kane energy is 1 eV or more lies 0.63 eV higher.", "Some polarisation reaches 1 per μm at 4.36 eV, and at 4.57 eV all of them do, a spread of 0.21 eV. By axis, it is first reached at 4.36 eV across c and 4.57 eV along c.", "Up to 11 eV, the mean ε₂, smoothed by 0.1 eV, has peaks of 6.0 at 5.3 eV, 4.8 at 7.2 eV and 7.7 at 8.2 eV.", "The remaining notes are on the crystal's structure and ground state.", "The crystal lies 22 meV per atom above another structure of this formula, one from the Materials Project in space group I4_1/amd."]}, "run_times": {"this_property": ["Our DFT code, HSE06 single point with band energies (12 atoms, 4×4×4 k-mesh, bands at 2 k-points): 37 s on 16 vCPUs (AMD EPYC).", "Our DFT code, r²SCAN single point with independent-particle optics (12 atoms, 128 k-points, 100 bands, k·p interpolation between the k-points): 52 s on 4 vCPUs (AMD EPYC).", "Our DFT code, r²SCAN single point with independent-particle optics (12 atoms, 128 k-points, 1 k-point for the optics, 39 empty bands): 14 s on 4 vCPUs (AMD EPYC).", "Together these used 14 vCPU-minutes."]}}